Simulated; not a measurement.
{"formula": "AgWO4", "space_group": "P2/c", "property": "band gap and magnetic moments under pressure", "method": {"name": "r²SCAN, from cells of slightly less and more volume with the shape and atoms relaxed, at 0 K", "program": "dft", "known_error": "In our tests of r²SCAN on nine mostly stiff crystals without moments, the gap's dE/d ln V was on average 1.0 eV from the measured one and its dE/dP 7 meV per GPa, though a soft crystal's error per GPa can be many times that, and those tests say nothing of a magnet's slopes."}, "notes": ["The slopes leave out spin–orbit coupling, which can change them.", "The remaining notes are on the crystal's structure and ground state.", "r²SCAN can choose the wrong magnetic order, or give one to a crystal that really has none."], "caution": "Some of these results are doubtful; see the notes after them.", "values": {"gap_slope_with_pressure_meV_per_GPa": -4.6, "gap_slope_with_log_volume_eV": 0.46, "least_direct_gap_slope_with_log_volume_eV": 1.03, "log_moment_slope_with_log_volume": -0.1, "hydrostatic_bulk_modulus_GPa": 98.6}, "structure": {"cell": {"a": 4.969, "b": 6.103, "c": 4.991, "beta": 93.4}, "sites": [["Ag", "2e", 0, 0.1812, 0.25], ["W", "2f", 0.5, 0.6685, 0.25], ["O", "4g", 0.2573, 0.1446, 0.5952], ["O", "4g", 0.2978, 0.4045, 0.0483]], "relaxed_in": "r²SCAN", "starting_structure": "a calculated one from the Open Quantum Materials Database"}, "ground_state": {"method": "r²SCAN", "program": "dft", "energy_above_hull_meV_per_atom": 44, "band_gap_eV": 0.21, "band_gap_with_spin_orbit_eV": 0.2, "magnetic_order": "antiferromagnetic"}, "notes_on_the_results": {"notes": ["With 1% less and more volume (steps of 0.01 in ln V), and the shape and atoms relaxed, in the same magnetic order, the pressure changes by +1.04 and −0.94 GPa, which is a bulk modulus of 98.6 GPa. Each 1% of volume changes a by 0.35%, b by 0.51% and c by 0.15%, and the angles too.", "The r²SCAN gap changes by −5 meV when squeezed and by +4 meV when stretched, so dE/d ln V is 0.46 eV and dE/dP is −4.6 meV per GPa.", "The least direct gap changes by −11 meV when squeezed and by +9 meV when stretched, so its dE/d ln V is 1.03 eV and its dE/dP is −10.4 meV per GPa.", "The integral of the spin density's size, which is 0.13 μB per atom, changes by +0.05% when squeezed and by −0.14% when stretched, so d ln m/d ln V is −0.10.", "In this method a strain lowers the structure's energy, so it is mechanically unstable, and these results are for it with its symmetry kept.", "A slope of under 1 eV in the volume is within the method's error, so even its sign is unsure.", "The remaining notes are on the crystal's structure and ground state.", "Without a U, the gap in r²SCAN of a compound with moments on an open d shell can be several times too narrow."]}, "run_times": {"this_property": ["r²SCAN relaxation in a fixed cell, 7 runs (24 atoms, 126 k-points, spin-polarised): from 25 s (1 step) to 94 s (6 steps) on 16 vCPUs (AMD EPYC), summing to 6.4 min.", "r²SCAN single point with band energies, 3 runs (24 atoms, 126 k-points, spin-polarised): from 41 s (bands at 124 k-points) to 50 s (bands at 151 k-points) on 16 vCPUs (AMD EPYC), summing to 2.2 min.", "Together these used 2.3 vCPU-hours."]}}